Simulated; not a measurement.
{"formula": "Sr2PtGeN", "space_group": "P2_1/m", "property": "optical response and colour of a metal", "method": {"name": "r²SCAN", "program": "dft", "known_error": "In our tests on 21 metals, its reflectance near 633 nm missed the measured one by 4 percentage points in the median, but by 19 to 28 in copper, TiN and AuAl₂, and in an earlier test by 38 in VN."}, "notes": ["The spectrum is that of independent particles, without local fields or spin–orbit coupling. The free electrons' damping isn't calculated, but taken as 0.1 eV. The transitions between bands are smeared by 0.1 eV, and their lifetimes, which would smooth peaks and dips, are left out.", "The lowest plasmon is taken as the first energy at which ε₁ rises through zero with an ε₂ under 2, or under 5 if that zero is sharp. The strongest peak of energy loss can lie far higher. Over 8 eV ε₁ often grazes zero, so the plasmon can be many eV wide, and another zero could have counted. Its energy hasn't been tested against measurement."], "values": {"unscreened_plasma_energy_of_free_electrons_eV": 3.16, "least_unscreened_plasma_energy_over_polarisations_eV": 1.26, "polarisation_of_plasmon_and_onset": "in the direction in which the crystal conducts best", "lowest_plasmon_eV": 11.44, "interband_onset_eV": null, "reflectance_percent": {"450 nm": 28, "550 nm": 41, "633 nm": 41, "650 nm": 40}, "permittivity_at_633_nm": {"ε1": 1.5, "ε2": 1.8}, "dip_in_reflectance": {"wavelength_nm": 440, "reflectance_percent": 28}, "interband_ε2": {"0.5 eV": 42, "0.75 eV": 21, "1 eV": 13, "1.25 eV": 6.3, "1.5 eV": 3.1, "2 eV": 1.6, "3 eV": 7.6, "5 eV": 3.7}, "colour_CIELAB": {"L*": 69, "a*": -2, "b*": 15, "C*": 15}, "sunlight_absorbed_by_an_opaque_piece_percent": 54, "daylight_through_a_10_nm_film_percent": 64, "width_of_hyperbolic_range_eV": 1.05, "absorption_of_a_small_sphere_in_water_um2_per_um3": {"400 to 700 nm": 22, "700 to 1350 nm": 9.3}, "mean_interband_ε2_from_800_to_2500_nm": 15}, "structure": {"cell": {"a": 6.662, "b": 4.129, "c": 9.027, "beta": 111.56}, "sites": [["Sr", "2e", 0.1775, 0.25, 0.373], ["Sr", "2e", 0.2164, 0.25, 0.9716], ["Pt", "2e", 0.6691, 0.25, 0.2913], ["Ge", "2e", 0.5157, 0.25, 0.7288], ["N", "2e", 0.8113, 0.25, 0.8341]], "relaxed_in": "r²SCAN", "starting_structure": "a calculated one from the Alexandria database"}, "ground_state": {"method": "r²SCAN", "program": "dft", "energy_above_hull_meV_per_atom": 86, "magnetic_order": "none"}, "notes_on_the_results": {"notes": ["A reflectance is a flat surface's at normal incidence, and the colour is that of its mirror reflection in daylight. They and ε are means over polarisations. The film is free-standing, and the sunlight is AM1.5G. The sphere is far smaller than the wavelength, and a value for a range is a mean over photon energy. The dip is the lowest clear local minimum from 390 to 750 nm, and its place is only rough.", "The crystal is so anisotropic that the film is calculated from the whole tensor of ε, and not from its mean. The film's value is the daylight that passes through flat grains which are much wider than the wavelength, averaged over all their orientations, for unpolarised light that falls face on. A single crystal 10 nm thick would pass 49 to 78%, depending on its orientation. A film whose grains are far smaller than its thickness would pass 63%, by Bruggeman's effective medium. We haven't tested either model of the grains against a measured film, and grains of a size between them can give a value outside both.", "The free electrons' plasma energy is 3.16 eV (5.0 along b, 1.9 nearly perpendicular to the bc plane and 1.3 at 8° from c). The plasmon is given for light polarised in the direction in which the crystal conducts best. That polarisation's ε₁ first rises through zero at 2.62 eV, but with an ε₂ of 2.2 that is too damped to count as a plasmon. With such a loss a zero counts only if its width is under a fifth of its energy, and this one's width is 0.62 eV. The lowest zero that is sharp, or has little loss, is the plasmon at 11.44 eV.", "Up to 8 eV, the mean ε₂ of the transitions between bands has a local peak of 8.1 at 3.2 eV. For light polarised in the direction in which the crystal conducts best, the ε₂ of the transitions between bands is already over 1 at 0.3 eV, the lowest energy that is looked at, so no onset is given. A clear window, in which it stays under 1 just above the plasmon, is looked for only where the plasmon lies under 5 eV.", "At 633 nm, by axis, ε is −7.5 + 1.9i along b, 3.7 + 1.5i nearly perpendicular to the ab plane and 8.3 + 2.1i at 6° from a. Depending on the polarisation, the reflectance runs from 12 to 86%, a contrast of 74 points.", "Between 0.5 and 5 eV, a small sphere of it in water absorbs with its most prominent peak at 2.25 eV, where its cross-section for each volume is 61 μm² per μm³ and ε is −3.5 + 1.4i for the polarisation that absorbs most. The sphere's plasmon needs ε₁ near −3.5 and a small ε₂.", "From 1.37 eV to 2.42 eV the crystal is hyperbolic: ε₁ is negative for one polarisation and positive for another, and in both larger in size than ε₂. The loss matters least at 1.97 eV, where ε is −7.4 + 1.8i along b and 8.4 + 2.1i at 5° from a. Its lower end is set by the positive ε₁, and just beyond it ε is 3.2 + 3.3i at 25° from a. Its upper end is set by the negative ε₁, and just beyond it ε is −1.5 + 1.6i along b."]}, "run_times": {"this_property": ["r²SCAN single point with independent-particle optics (10 atoms, 270 k-points, 154 bands, k·p interpolation between the k-points): 57 s on 16 vCPUs (AMD EPYC)."]}}